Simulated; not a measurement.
{"formula": "GaBF4", "space_group": "I-42m", "property": "electric field gradients and quadrupole couplings", "method": {"name": "r²SCAN", "program": "dft", "known_error": "In our tests on 74 crystals, 83 quadrupole couplings of various elements lay typically 10% from the measured ones, and within 25% four times in five, though small ones can be far off."}, "notes": ["The gradients are for atoms at rest. Vzz is the tensor's principal value of largest size. A coupling is the size of eQVzz/h, for the isotope's tabulated quadrupole moment Q (Stone, IAEA, INDC(NDS)-0833, 2021).", "The remaining notes are on the crystal's structure and ground state.", "The gap of a halide in r²SCAN is typically 25 to 35% too narrow, by our tests."], "caution": "The crystal's structure or ground state is in some doubt; see the notes after the results.", "values": {"sites": {"Ga": {"Vzz_1e21_V_per_m2": -0.11, "asymmetry": 0.0, "Vzz_axis": "along c", "isotope": "69Ga", "quadrupole_coupling_size_MHz": 0.454, "highest_NQR_line_MHz": 0.227}, "B": {"Vzz_1e21_V_per_m2": -0.016, "asymmetry": 0.0, "isotope": "11B", "quadrupole_coupling_size_MHz": 0.016, "highest_NQR_line_MHz": 0.008}, "F": {"Vzz_1e21_V_per_m2": 14.0, "asymmetry": 0.17}}}, "structure": {"cell": {"a": 5.218, "c": 6.757}, "sites": [["Ga", "2a", 0, 0, 0], ["B", "2b", 0, 0, 0.5], ["F", "8i", 0.1544, 0.1544, 0.3787]], "relaxed_in": "r²SCAN", "starting_structure": "a calculated one, made by putting other elements into a structure from the Materials Project or the Crystallography Open Database and relaxing it with the learned potential PET-OMat"}, "ground_state": {"method": "r²SCAN", "program": "dft", "energy_above_hull_meV_per_atom": 29, "magnetic_order": "none"}, "notes_on_the_results": {"notes": ["By Löwdin's projections, Ga's p orbital along the axis of Vzz holds 0.15 electrons, and the two across it 0.14 each on average. These counts move charge from anions to cations, so they compare only between sites with like neighbours, and to about 0.03 electron. In our tests an imbalance of under 0.2 electron followed the gradient poorly.", "The remaining notes are on the crystal's structure and ground state.", "Another structure of this formula, one built by analogy with a form of InBF₄, in space group Pnma, lies 18 meV per atom below the crystal."]}, "run_times": {"this_property": ["r²SCAN single point with electric field gradients (6 atoms, 432 k-points): 6 s on 4 vCPUs (AMD EPYC).", "r²SCAN single point (6 atoms, 432 k-points): 7 s on 4 vCPUs (AMD EPYC).", "Together these used 52 vCPU-seconds."]}}